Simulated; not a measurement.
{"formula": "YS", "space_group": "Fm-3m", "property": "the elastic constants, and the bulk, shear and Young's moduli", "method": {"name": "small strains, starting from the crystal as relaxed in r²SCAN+rVV10", "program": "our DFT code", "run_in": "r²SCAN+rVV10", "as_run": ["Our DFT code strained the relaxed crystal, in r²SCAN+rVV10."], "in_general": "The cell is strained slightly along each independent direction, its atoms are relaxed, and the elastic constants are read from the stresses, in the ground state's own method and magnetic order. The moduli are Hill's means for a dense polycrystal at 0 K. They say how a perfect crystal gives at first, and nothing of when it yields or breaks. Our DFT code, VASP or ABINIT gives the forces and stresses, and our own scripts fit the constants to them. Outside our DFT code they also relax the atoms, and they correct VASP's stress for its cutoff."}, "notes": ["Our DFT code strained the relaxed crystal, in r²SCAN+rVV10."], "caution": "Some of these results are doubtful; see the notes after them.", "values": {"bulk_modulus_in_GPa": 103, "shear_modulus_in_GPa": 50, "Young's_modulus_in_GPa": 128}, "structure": {"cell": {"a": 5.508}, "sites": [["Y", "4a", 0, 0, 0], ["S", "4b", 0.5, 0.5, 0.5]], "relaxed_in": "r²SCAN+rVV10", "starting_structure": "a measured one from the Crystallography Open Database"}, "notes_on_the_results": {"notes": ["Elastic constants in GPa (atoms relaxed under strains of about 2%): C₁₁ = 254, C₁₂ = 28.1, C₄₄ = 26.6.", "A polycrystal, by Hill's mean: bulk modulus 103 GPa, shear modulus 49.6 GPa, Young's modulus 128 GPa, Poisson's ratio 0.29. The crystal is so anisotropic that the mean is only a rough guide, since Reuss's and Voigt's bounds put the shear modulus between 38.2 and 61.0 GPa."]}, "run_times": {"this_calculation": ["Our DFT code, r²SCAN+rVV10 relaxation in a fixed cell for the elastic constants, 2 runs (2 atoms, 21×21×21 k-mesh, 1 step): 5 to 21 s each on 16 vCPUs (AMD EPYC)."]}}